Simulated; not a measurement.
{"formula": "Cs2MnV2O6Br2", "space_group": "Cmm2", "property": "altermagnetism and spin splitting", "method": {"name": "r²SCAN+U (U = 1.7 eV on Mn and 1 eV on V)", "program": "dft", "known_error": "Its classing of a given order agreed with a second analysis for all 137 antiferromagnets in our tests, so it is as sure as the calculated order and structure."}, "notes": ["The remaining notes are on the crystal's structure and ground state.", "In our tests on oxides of divalent Mn or Ni, the gap in r²SCAN with a U was mostly too narrow, by up to 1.8 eV.", "r²SCAN+U can choose the wrong magnetic order, or give one to a crystal that really has none."], "values": {"is_altermagnet": false, "largest_spin_moment_within_a_sphere_μB": 4.07}, "structure": {"cell": {"a": 5.671, "b": 17.862, "c": 5.724}, "sites": [["Cs", "4e", 0, 0.3656, 0], ["Mn", "2a", 0, 0, 0.467], ["V", "4e", 0, 0.1999, 0.4943], ["O", "4c", 0.25, 0.25, 0.3833], ["O", "4e", 0, 0.1117, 0.3972], ["O", "4e", 0, 0.2018, 0.7769], ["Br", "2a", 0, 0, 0.9275], ["Br", "2b", 0, 0.5, 0.4745]], "relaxed_in": "r²SCAN+U (U = 1.7 eV on Mn and 1 eV on V)", "starting_structure": "a calculated one from the Materials Project"}, "ground_state": {"method": "r²SCAN+U", "program": "dft", "energy_above_hull_meV_per_atom": 11, "magnetic_order": "antiferromagnetic"}, "notes_on_the_results": {"notes": ["In the calculated order, spins are opposed in all of the Mn–Mn pairs at 5.67 Å and in all at 5.72 Å. The real crystal's pattern can be another.", "It isn't an altermagnet, since a translation takes one spin's atoms to the other's, which makes the two spins' bands the same at every k-point. None of the orders that were searched is one."]}}